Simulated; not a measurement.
{"series": "dissociative adsorption, as the strain changes (reaction: PH₃(g) → PH₂* + H*; crystal: Ge; face: (001)-2×1; cover of the other sites: none; at the two atoms of one dimer (bare Ge and bare Ge))", "what_changes": "the strain", "about": "These values are gathered from the members' own records, and the series may have further members that aren't given here. A pair of members is compared in the methods that have both. The methods disagree on it if two put it in opposite orders, each by more than any stated margin, and it's otherwise too close to tell if one is within that margin. Signs are counted likewise. A percentage is null where the mean size is within the margin. Agreement between methods doesn't show that they're right.", "quantities": [{"quantity": "the barrier from the lowest earlier minimum on the surface to the saddle, in eV", "methods_and_checks": ["Plane-wave PAW DFT on slabs in the DFT code, with no zero-point terms. A learned potential proposed the structures, r²SCAN+rVV10 converged them, and any other method is a single point on those. This sort of step missed our check against measurements. Against 3 measured activation energies of hydrides' and HCl's sticking on Si(001) and Ge(001), with zero-point terms added and the lowest of our mechanisms for each, r²SCAN+rVV10 was off by 0.33 eV on average (98% of their mean size), and too low in each. On the same structures the error was 0.26 eV (77%) in HSE06-D3(BJ), 0.21 eV (62%) in rev-vdW-DF2, 0.19 eV (57%) in RPBE. An apparent activation energy of sticking is only a rough measure of the saddle's energy from the gas. RPBE has no dispersion term, so can put a state that dispersion binds, as it does a large adsorbed molecule, far too high. The methods' agreement is therefore also counted without it."], "members": [{"member": "strained by −3.0% in its plane", "r²SCAN+rVV10": 0.92, "HSE06-D3(BJ)": 1.05, "rev-vdW-DF2": 0.95, "RPBE": 0.93}, {"member": "strained by −1.5% in its plane", "r²SCAN+rVV10": 0.89, "HSE06-D3(BJ)": 1.01, "rev-vdW-DF2": 0.92, "RPBE": 0.91}, {"member": "none", "r²SCAN+rVV10": 0.85, "HSE06-D3(BJ)": 0.97, "rev-vdW-DF2": 0.88, "RPBE": 0.87}, {"member": "strained by +1.5% in its plane", "r²SCAN+rVV10": 0.82, "HSE06-D3(BJ)": 0.93, "rev-vdW-DF2": 0.86, "RPBE": 0.84}], "agreement": {"margin": 0.03, "all methods but RPBE": {"on_each_member's_sign": {"agree": 4, "disagree": 0}, "on_each_pair's_order": {"agree": 4, "disagree": 0, "too_close_to_tell": 2}}, "all methods": {"on_each_member's_sign": {"agree": 4, "disagree": 0}, "on_each_pair's_order": {"agree": 4, "disagree": 0, "too_close_to_tell": 2}}, "HSE06-D3(BJ) against r²SCAN+rVV10": {"on_each_member's_sign": {"agree": 4, "disagree": 0}, "on_each_pair's_order": {"agree": 4, "disagree": 0, "too_close_to_tell": 2}, "mean_difference": 0.12, "mean_absolute_difference_as_percent_of_the_mean_size": 13.8, "mean_absolute_difference_in_changes_between_members_as_percent_of_their_mean_size": 17.6}, "rev-vdW-DF2 against r²SCAN+rVV10": {"on_each_member's_sign": {"agree": 4, "disagree": 0}, "on_each_pair's_order": {"agree": 4, "disagree": 0, "too_close_to_tell": 2}, "mean_difference": 0.0325, "mean_absolute_difference_as_percent_of_the_mean_size": 3.7, "mean_absolute_difference_in_changes_between_members_as_percent_of_their_mean_size": 8.8}, "RPBE against r²SCAN+rVV10": {"on_each_member's_sign": {"agree": 4, "disagree": 0}, "on_each_pair's_order": {"agree": 4, "disagree": 0, "too_close_to_tell": 2}, "mean_difference": 0.0175, "mean_absolute_difference_as_percent_of_the_mean_size": 2.0, "mean_absolute_difference_in_changes_between_members_as_percent_of_their_mean_size": 8.8}}}, {"quantity": "the largest rise on the whole way from the reactants to the products, any desorption included, in eV", "methods_and_checks": ["Plane-wave PAW DFT on slabs in the DFT code, with no zero-point terms. A learned potential proposed the structures, r²SCAN+rVV10 converged them, and any other method is a single point on those. This sort of step missed our check against measurements. Against 3 measured activation energies of hydrides' and HCl's sticking on Si(001) and Ge(001), with zero-point terms added and the lowest of our mechanisms for each, r²SCAN+rVV10 was off by 0.33 eV on average (98% of their mean size), and too low in each. On the same structures the error was 0.26 eV (77%) in HSE06-D3(BJ), 0.21 eV (62%) in rev-vdW-DF2, 0.19 eV (57%) in RPBE. An apparent activation energy of sticking is only a rough measure of the saddle's energy from the gas. RPBE has no dispersion term, so can put a state that dispersion binds, as it does a large adsorbed molecule, far too high. The methods' agreement is therefore also counted without it."], "members": [{"member": "strained by −3.0% in its plane", "r²SCAN+rVV10": 0.92, "HSE06-D3(BJ)": 1.05, "rev-vdW-DF2": 0.95, "RPBE": 0.93}, {"member": "strained by −1.5% in its plane", "r²SCAN+rVV10": 0.89, "HSE06-D3(BJ)": 1.01, "rev-vdW-DF2": 0.92, "RPBE": 0.91}, {"member": "none", "r²SCAN+rVV10": 0.85, "HSE06-D3(BJ)": 0.97, "rev-vdW-DF2": 0.88, "RPBE": 0.87}, {"member": "strained by +1.5% in its plane", "r²SCAN+rVV10": 0.82, "HSE06-D3(BJ)": 0.93, "rev-vdW-DF2": 0.86, "RPBE": 0.84}], "agreement": {"margin": 0.03, "all methods but RPBE": {"on_each_member's_sign": {"agree": 4, "disagree": 0}, "on_each_pair's_order": {"agree": 4, "disagree": 0, "too_close_to_tell": 2}}, "all methods": {"on_each_member's_sign": {"agree": 4, "disagree": 0}, "on_each_pair's_order": {"agree": 4, "disagree": 0, "too_close_to_tell": 2}}, "HSE06-D3(BJ) against r²SCAN+rVV10": {"on_each_member's_sign": {"agree": 4, "disagree": 0}, "on_each_pair's_order": {"agree": 4, "disagree": 0, "too_close_to_tell": 2}, "mean_difference": 0.12, "mean_absolute_difference_as_percent_of_the_mean_size": 13.8, "mean_absolute_difference_in_changes_between_members_as_percent_of_their_mean_size": 17.6}, "rev-vdW-DF2 against r²SCAN+rVV10": {"on_each_member's_sign": {"agree": 4, "disagree": 0}, "on_each_pair's_order": {"agree": 4, "disagree": 0, "too_close_to_tell": 2}, "mean_difference": 0.0325, "mean_absolute_difference_as_percent_of_the_mean_size": 3.7, "mean_absolute_difference_in_changes_between_members_as_percent_of_their_mean_size": 8.8}, "RPBE against r²SCAN+rVV10": {"on_each_member's_sign": {"agree": 4, "disagree": 0}, "on_each_pair's_order": {"agree": 4, "disagree": 0, "too_close_to_tell": 2}, "mean_difference": 0.0175, "mean_absolute_difference_as_percent_of_the_mean_size": 2.0, "mean_absolute_difference_in_changes_between_members_as_percent_of_their_mean_size": 8.8}}}, {"quantity": "the saddle's energy from the gas, in eV", "methods_and_checks": ["Plane-wave PAW DFT on slabs in the DFT code, with no zero-point terms. A learned potential proposed the structures, r²SCAN+rVV10 converged them, and any other method is a single point on those. This sort of step missed our check against measurements. Against 3 measured activation energies of hydrides' and HCl's sticking on Si(001) and Ge(001), with zero-point terms added and the lowest of our mechanisms for each, r²SCAN+rVV10 was off by 0.33 eV on average (98% of their mean size), and too low in each. On the same structures the error was 0.26 eV (77%) in HSE06-D3(BJ), 0.21 eV (62%) in rev-vdW-DF2, 0.19 eV (57%) in RPBE. An apparent activation energy of sticking is only a rough measure of the saddle's energy from the gas. RPBE has no dispersion term, so can put a state that dispersion binds, as it does a large adsorbed molecule, far too high. The methods' agreement is therefore also counted without it."], "members": [{"member": "strained by −3.0% in its plane", "r²SCAN+rVV10": -0.13, "HSE06-D3(BJ)": -0.12, "rev-vdW-DF2": 0.12, "RPBE": 0.56}, {"member": "strained by −1.5% in its plane", "r²SCAN+rVV10": -0.16, "HSE06-D3(BJ)": -0.14, "rev-vdW-DF2": 0.09, "RPBE": 0.52}, {"member": "none", "r²SCAN+rVV10": -0.19, "HSE06-D3(BJ)": -0.16, "rev-vdW-DF2": 0.06, "RPBE": 0.47}, {"member": "strained by +1.5% in its plane", "r²SCAN+rVV10": -0.22, "HSE06-D3(BJ)": -0.19, "rev-vdW-DF2": 0.03, "RPBE": 0.43}], "agreement": {"margin": 0.03, "all methods but RPBE": {"on_each_member's_sign": {"agree": 0, "disagree": 3, "too_close_to_tell": 1}, "on_each_pair's_order": {"agree": 3, "disagree": 0, "too_close_to_tell": 3}}, "all methods": {"on_each_member's_sign": {"agree": 0, "disagree": 4}, "on_each_pair's_order": {"agree": 3, "disagree": 0, "too_close_to_tell": 3}}, "HSE06-D3(BJ) against r²SCAN+rVV10": {"on_each_member's_sign": {"agree": 4, "disagree": 0}, "on_each_pair's_order": {"agree": 3, "disagree": 0, "too_close_to_tell": 3}, "mean_difference": 0.0225, "mean_absolute_difference_as_percent_of_the_mean_size": 12.9, "mean_absolute_difference_in_changes_between_members_as_percent_of_their_mean_size": 23.3}, "rev-vdW-DF2 against r²SCAN+rVV10": {"on_each_member's_sign": {"agree": 0, "disagree": 3, "too_close_to_tell": 1}, "on_each_pair's_order": {"agree": 3, "disagree": 0, "too_close_to_tell": 3}, "mean_difference": 0.25, "mean_absolute_difference_as_percent_of_the_mean_size": 142.9, "mean_absolute_difference_in_changes_between_members_as_percent_of_their_mean_size": 0.0}, "RPBE against r²SCAN+rVV10": {"on_each_member's_sign": {"agree": 0, "disagree": 4}, "on_each_pair's_order": {"agree": 3, "disagree": 0, "too_close_to_tell": 3}, "mean_difference": 0.67, "mean_absolute_difference_as_percent_of_the_mean_size": 382.9, "mean_absolute_difference_in_changes_between_members_as_percent_of_their_mean_size": 46.7}}}, {"quantity": "the adsorption energy, in eV", "methods_and_checks": ["Plane-wave PAW DFT on slabs in the DFT code, with no zero-point terms. A learned potential proposed the structures, r²SCAN+rVV10 converged them, and any other method is a single point on those. This sort of step missed our check against measurements. Against 3 measured activation energies of hydrides' and HCl's sticking on Si(001) and Ge(001), with zero-point terms added and the lowest of our mechanisms for each, r²SCAN+rVV10 was off by 0.33 eV on average (98% of their mean size), and too low in each. On the same structures the error was 0.26 eV (77%) in HSE06-D3(BJ), 0.21 eV (62%) in rev-vdW-DF2, 0.19 eV (57%) in RPBE. An apparent activation energy of sticking is only a rough measure of the saddle's energy from the gas. RPBE has no dispersion term, so can put a state that dispersion binds, as it does a large adsorbed molecule, far too high. The methods' agreement is therefore also counted without it."], "members": [{"member": "strained by −3.0% in its plane", "r²SCAN+rVV10": -1.05, "HSE06-D3(BJ)": -1.17, "rev-vdW-DF2": -0.82, "RPBE": -0.38}, {"member": "strained by −1.5% in its plane", "r²SCAN+rVV10": -1.05, "HSE06-D3(BJ)": -1.15, "rev-vdW-DF2": -0.83, "RPBE": -0.39}, {"member": "none", "r²SCAN+rVV10": -1.04, "HSE06-D3(BJ)": -1.13, "rev-vdW-DF2": -0.83, "RPBE": -0.4}, {"member": "strained by +1.5% in its plane", "r²SCAN+rVV10": -1.04, "HSE06-D3(BJ)": -1.12, "rev-vdW-DF2": -0.83, "RPBE": -0.41}], "agreement": {"margin": 0.03, "all methods but RPBE": {"on_each_member's_sign": {"agree": 4, "disagree": 0}, "on_each_pair's_order": {"agree": 0, "disagree": 0, "too_close_to_tell": 6}}, "all methods": {"on_each_member's_sign": {"agree": 4, "disagree": 0}, "on_each_pair's_order": {"agree": 0, "disagree": 0, "too_close_to_tell": 6}}, "HSE06-D3(BJ) against r²SCAN+rVV10": {"on_each_member's_sign": {"agree": 4, "disagree": 0}, "on_each_pair's_order": {"agree": 0, "disagree": 0, "too_close_to_tell": 6}, "mean_difference": -0.0975, "mean_absolute_difference_as_percent_of_the_mean_size": 9.3, "mean_absolute_difference_in_changes_between_members_as_percent_of_their_mean_size": null}, "rev-vdW-DF2 against r²SCAN+rVV10": {"on_each_member's_sign": {"agree": 4, "disagree": 0}, "on_each_pair's_order": {"agree": 0, "disagree": 0, "too_close_to_tell": 6}, "mean_difference": 0.218, "mean_absolute_difference_as_percent_of_the_mean_size": 20.8, "mean_absolute_difference_in_changes_between_members_as_percent_of_their_mean_size": null}, "RPBE against r²SCAN+rVV10": {"on_each_member's_sign": {"agree": 4, "disagree": 0}, "on_each_pair's_order": {"agree": 0, "disagree": 0, "too_close_to_tell": 6}, "mean_difference": 0.65, "mean_absolute_difference_as_percent_of_the_mean_size": 62.2, "mean_absolute_difference_in_changes_between_members_as_percent_of_their_mean_size": null}}}, {"quantity": "the reaction energy, in eV", "methods_and_checks": ["Plane-wave PAW DFT on slabs in the DFT code, with no zero-point terms. A learned potential proposed the structures, r²SCAN+rVV10 converged them, and any other method is a single point on those. This sort of step missed our check against measurements. Against 3 measured activation energies of hydrides' and HCl's sticking on Si(001) and Ge(001), with zero-point terms added and the lowest of our mechanisms for each, r²SCAN+rVV10 was off by 0.33 eV on average (98% of their mean size), and too low in each. On the same structures the error was 0.26 eV (77%) in HSE06-D3(BJ), 0.21 eV (62%) in rev-vdW-DF2, 0.19 eV (57%) in RPBE. An apparent activation energy of sticking is only a rough measure of the saddle's energy from the gas. RPBE has no dispersion term, so can put a state that dispersion binds, as it does a large adsorbed molecule, far too high. The methods' agreement is therefore also counted without it."], "members": [{"member": "strained by −3.0% in its plane", "r²SCAN+rVV10": -1.54, "HSE06-D3(BJ)": -1.6, "rev-vdW-DF2": -1.16, "RPBE": -0.76}, {"member": "strained by −1.5% in its plane", "r²SCAN+rVV10": -1.56, "HSE06-D3(BJ)": -1.61, "rev-vdW-DF2": -1.18, "RPBE": -0.8}, {"member": "none", "r²SCAN+rVV10": -1.57, "HSE06-D3(BJ)": -1.61, "rev-vdW-DF2": -1.2, "RPBE": -0.84}, {"member": "strained by +1.5% in its plane", "r²SCAN+rVV10": -1.58, "HSE06-D3(BJ)": -1.61, "rev-vdW-DF2": -1.21, "RPBE": -0.85}], "agreement": {"margin": 0.03, "all methods but RPBE": {"on_each_member's_sign": {"agree": 4, "disagree": 0}, "on_each_pair's_order": {"agree": 0, "disagree": 0, "too_close_to_tell": 6}}, "all methods": {"on_each_member's_sign": {"agree": 4, "disagree": 0}, "on_each_pair's_order": {"agree": 0, "disagree": 0, "too_close_to_tell": 6}}, "HSE06-D3(BJ) against r²SCAN+rVV10": {"on_each_member's_sign": {"agree": 4, "disagree": 0}, "on_each_pair's_order": {"agree": 0, "disagree": 0, "too_close_to_tell": 6}, "mean_difference": -0.045, "mean_absolute_difference_as_percent_of_the_mean_size": 2.9, "mean_absolute_difference_in_changes_between_members_as_percent_of_their_mean_size": null}, "rev-vdW-DF2 against r²SCAN+rVV10": {"on_each_member's_sign": {"agree": 4, "disagree": 0}, "on_each_pair's_order": {"agree": 1, "disagree": 0, "too_close_to_tell": 5}, "mean_difference": 0.375, "mean_absolute_difference_as_percent_of_the_mean_size": 24.0, "mean_absolute_difference_in_changes_between_members_as_percent_of_their_mean_size": null}, "RPBE against r²SCAN+rVV10": {"on_each_member's_sign": {"agree": 4, "disagree": 0}, "on_each_pair's_order": {"agree": 1, "disagree": 0, "too_close_to_tell": 5}, "mean_difference": 0.75, "mean_absolute_difference_as_percent_of_the_mean_size": 48.0, "mean_absolute_difference_in_changes_between_members_as_percent_of_their_mean_size": null}}}]}